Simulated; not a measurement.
{"formula": "LiCu3TiS4", "space_group": "P-43m", "property": "relaxed structure and ground state", "method": {"name": "optB86b-vdW", "program": "VASP 6.6.1", "in_general": "The crystal is relaxed with density functional theory in VASP, a plane-wave PAW code, using optB86b-vdW, a nonlocal van der Waals functional, with spin. DFT starts from a learned potential's guess (PET-MAD or PET-OMat) where that lies near the starting structure, and from the starting structure too where the guess goes far. A few collinear magnetic orders are tried wherever a moment survives, and the relaxation keeps the starting symmetry unless such an order lowers it. All this is at 0 K, for perfectly ordered crystals, without zero-point energy, spin–orbit coupling or a Hubbard U. VASP gives the energies, forces and stresses, and our own optimiser moves the atoms and the cell, with the stress corrected for the finite cutoff."}, "structure": {"cell": {"a": 5.462}, "sites": [["Li", "1a", 0, 0, 0], ["Cu", "3c", 0, 0.5, 0.5], ["Ti", "1b", 0.5, 0.5, 0.5], ["S", "4e", 0.2587, 0.2587, 0.2587]], "relaxed_in": "optB86b-vdW", "starting_structure": "a calculated one, made by putting other elements into a structure from the Materials Project or the Crystallography Open Database and relaxing it with the learned potential PET-OMat", "before_relaxation": {"space_group": "P-43m", "cell": {"a": 5.496}, "sites": [["Li", "1a", 0, 0, 0], ["Cu", "3c", 0, 0.5, 0.5], ["Ti", "1b", 0.5, 0.5, 0.5], ["S", "4e", 0.2599, 0.2599, 0.2599]]}}, "values": {"volume_Å3_per_atom": 18.1, "density_g_per_cm3": 3.81, "formation_energy_eV_per_atom": -0.875, "band_gap_eV": 1.54, "least_direct_gap_eV": 1.94, "magnetic_order": "none"}, "notes_on_the_results": {"notes": ["Relaxed LiCu₃TiS₄: space group P-43m, 9 atoms in the primitive cell, 18.10 Å³ per atom, 3.81 g/cm³", "Neighbours: Li has 4 S at 2.45 Å [LiS₄ tetrahedron]. Cu has 4 S at 2.34 Å and 2 Ti at 2.73 Å [CuS₄ tetrahedron]. Ti has 4 S at 2.28 Å and 6 Cu at 2.73 Å [TiS₄ tetrahedron]. S has 1 Ti at 2.28 Å, 3 Cu at 2.34 Å and 1 Li at 2.45 Å. The shortest Li–Cu distance is 3.86 Å and Cu–Cu 3.86 Å.", "Formation energy: −0.875 eV per atom, from bcc Li (space group Im-3m), fcc Cu (space group Fm-3m), ω-Ti (space group P6/mmm; optB86b-vdW puts this form 11 meV per atom lower than hcp Ti) and orthorhombic S₈ (space group Fddd).", "Magnetism: no moments survive from a start with parallel spins.", "Band gap (optB86b-vdW): 1.54 eV, indirect, from R to X. The least direct gap is 1.94 eV, at a point near k = (0.5, 0.5, 0.29). Here k is in the reciprocal axes of the conventional cell."]}, "run_times": {"this_calculation": ["The learned potential PET-MAD, first guess at the structure, which DFT may not use (9 atoms): 12 s on 4 vCPUs (AMD EPYC).", "VASP, optB86b-vdW single point, 2 runs (9 atoms): 27 s (32 k-points, spin-polarised, light settings) and 43 s (128 k-points) on 16 vCPUs (AMD EPYC).", "The learned potential PET-OMat, finite-difference Hessian to precondition DFT's relaxation (9 atoms): 12 s on 4 vCPUs (AMD EPYC).", "VASP, optB86b-vdW relaxation (9 atoms, 32 k-points, 3 steps): 51 s on 16 vCPUs (AMD EPYC).", "VASP, optB86b-vdW single point with band energies (9 atoms, 54 k-points, bands at 106 k-points): 78 s on 16 vCPUs (AMD EPYC).", "Together these used 55 vCPU-minutes."]}}